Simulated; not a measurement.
{"formula": "Y4C3", "space_group": "I-43d", "property": "band gap under pressure", "method": {"name": "r²SCAN, from cells of slightly less and more volume with the shape and atoms relaxed, at 0 K", "program": "dft", "known_error": "In our tests of r²SCAN on nine mostly stiff crystals without moments, the gap's dE/d ln V was on average 1.0 eV from the measured one and its dE/dP 7 meV per GPa, though a soft crystal's error per GPa can be many times that."}, "notes": ["The remaining notes are on the crystal's structure and ground state.", "In an intermetallic compound, boride, carbide or silicide of a transition metal, the gap in r²SCAN can be too wide as well as too narrow."], "structure": {"cell": {"a": 7.879}, "sites": [["Y", "16c", 0.0447, 0.0447, 0.0447], ["C", "12a", 0.375, 0, 0.25]], "relaxed_in": "r²SCAN", "starting_structure": "a calculated one from the Alexandria database"}, "values": {"gap_slope_with_pressure_meV_per_GPa": -44.1, "gap_slope_with_log_volume_eV": 3.61, "least_direct_gap_slope_with_log_volume_eV": 3.61, "hydrostatic_bulk_modulus_GPa": 81.8}, "ground_state": {"method": "r²SCAN", "program": "dft", "energy_above_hull_meV_per_atom": 52, "band_gap_eV": 0.8, "magnetic_order": "none"}, "notes_on_the_results": {"notes": ["With 2% less and more volume (steps of 0.02 in ln V), and the shape and atoms relaxed, the pressure changes by +1.70 and −1.57 GPa, which is a bulk modulus of 81.8 GPa.", "The r²SCAN gap changes by −75 meV when squeezed and by +70 meV when stretched, so dE/d ln V is 3.61 eV and dE/dP is −44.1 meV per GPa.", "The gap stays direct, so the least direct gap has nearly the same slope."]}, "run_times": {"this_property": ["r²SCAN relaxation in a fixed cell, 3 runs (14 atoms, 6×6×6 k-mesh): from 8 s to 10 s (both of those: 3 steps) on 16 vCPUs (AMD EPYC), summing to 27 s.", "r²SCAN single point with band energies, 6 runs (14 atoms, 5×5×5 k-mesh, bands at 22 k-points): 11 to 14 s each on 4 vCPUs (AMD EPYC), summing to 74 s.", "Together these used 12 vCPU-minutes."]}}